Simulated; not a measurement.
{"formula": "AgIn4AlSe8", "space_group": "P-42m", "property": "refractive index and optical absorption", "method": {"name": "r²SCAN+rVV10 by independent particles, moved to HSE06's gap, without excitons, local fields, phonons or spin–orbit coupling", "program": "dft", "known_error": "In our tests on 54 crystals with direct gaps over 1.2 eV, it missed the refractive index measured below the gap by 3% on average, while Abbe numbers were about a quarter too high, and absorption near the edge was often only half the measured."}, "notes": ["The onsets share the error of HSE06's gap. In our tests on 80 compounds of Cu or Ag, HSE06 missed the measured gap by 0.35 eV on average, and was usually too narrow.", "The remaining notes are on the crystal's structure and ground state.", "r²SCAN+rVV10 puts Cu's and Ag's filled d levels too high, so such a compound's gap is typically 0.6 to 1.1 eV too narrow, and can close."], "caution": "Some of these results are doubtful; see the notes after them.", "structure": {"cell": {"a": 5.8, "c": 11.512}, "sites": [["Ag", "1a", 0, 0, 0], ["In", "4m", 0, 0.5, 0.2527], ["Al", "1b", 0.5, 0.5, 0.5], ["Se", "4n", 0.2423, 0.2423, 0.3992], ["Se", "4n", 0.2727, 0.2727, 0.8792]], "relaxed_in": "r²SCAN+rVV10", "starting_structure": "a calculated one, made by putting other elements into a structure from the Materials Project or the Crystallography Open Database and relaxing it with the learned potential PET-OMat"}, "values": {"refractive_index_at_long_wavelengths": 2.6, "electronic_permittivity": 6.76, "refractive_index_at_589_nm": 2.84, "refractive_index_at_589_nm_by_polarisation": {"across c": 2.78, "along c": 2.96}, "birefringence_at_long_wavelengths": 0.051, "birefringence_at_589_nm": 0.176, "abbe_number": null, "onset_of_direct_absorption_at_1_per_μm_eV": 1.52, "onset_above_band_gap_eV": 0.17, "onset_of_direct_absorption_at_10_per_μm_eV": 2.95, "direct_absorption_at_589_nm_per_μm": 4.1, "efficiency_of_an_ideal_solar_cell_0.5_μm_thick_by_direct_absorption_percent": 26.2}, "ground_state": {"method": "r²SCAN+rVV10", "program": "dft", "energy_above_hull_meV_per_atom": 12, "magnetic_order": "none"}, "notes_on_the_results": {"notes": ["Every transition is moved up by 0.52 eV, which makes the least direct gap 1.46 eV, as in HSE06. The band gap in HSE06 is 1.35 eV, and without phonons nothing is absorbed between the two.", "The transition across r²SCAN+rVV10's least direct gap, at Γ, is allowed: its Kane energy 2|p|²/m is 2.43 eV, as a mean over polarisations (3.6 across c and 0.00 along c). That is summed over the 2 transitions within about 0.03 eV of the lowest.", "Some polarisation reaches 1 per μm at 1.49 eV, and at 1.83 eV all of them do, a spread of 0.34 eV. By axis, it is first reached at 1.49 eV across c and 1.83 eV along c.", "Up to 8 eV, the mean ε₂, smoothed by 0.1 eV, has a peak of 9.5 at 5.5 eV.", "Light of 589 nm lies above the direct gap, so the index there is the real part of a complex one, which we haven't tested and which can change fast with the wavelength. The mean index rises by 0.0794 from 656 to 486 nm, for an Abbe number of 23.2, which doesn't count, since the crystal absorbs at or near those wavelengths.", "Sunlight (AM1.5G) offers 34.7 mA/cm² above the band gap of 1.35 eV, of which a film 500 nm thick on a mirror, with no reflection at its front, absorbs 27.1 by direct transitions. With only the radiative loss of a perfect absorber with that gap, a film's efficiency would be 26.2%."]}, "run_times": {"this_property": ["HSE06 single point with band energies (14 atoms, 75 k-points, bands at 6 k-points): 49 s on 16 vCPUs (AMD EPYC).", "r²SCAN+rVV10 single point with independent-particle optics (14 atoms, 100 k-points, 50-point k-mesh for the optics, 171 bands, k·p interpolation between the k-points): 82 s on 4 vCPUs (AMD EPYC).", "r²SCAN+rVV10 single point with independent-particle optics (14 atoms, 100 k-points, 1 k-point for the optics, 22 empty bands): 55 s on 4 vCPUs (AMD EPYC).", "Together these used 22 vCPU-minutes."]}}